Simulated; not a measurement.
{"material": "amorphous SiO₂/largely crystalline HfO₂ with an oxide layer of 50% Ho and 50% Lu", "family": "dipole layers between amorphous silica and largely crystalline hafnia", "design": {"dopant": "Lu", "codopant": "Ho", "share": 50}, "added_cations_1e14_per_cm2": {"Ho": 3.63, "Lu": 3.63}, "method": "Learned potentials made this structure. NEP89 quenched the two films, and PET-MAD relaxed them, and then, with every mass set to 25 u, melted the middle of the stack at 5000 K, held it at 3200 K for 4.5 ps, cooled it to 1400 K in 9 ps and then to 100 K, and relaxed it. r²SCAN in our DFT code at 500 eV (PAW, Γ point, dipole correction) then relaxed it for up to 12 steps, towards 0.12 eV/Å. Atoms tagged 0 stayed where the potentials put them, and those tagged 2 moved as one body. The undoped stacks' and crystalline oxides' values were calculated beforehand in our DFT code, with the same PAW files. A threshold shift is the vacuum step of a blank, which is the same stack with a layer of HfO₂, less this stack's. The learned potential is poor for open 4f shells, so it melted Y in place of Ho, and only the DFT relaxation tells the two apart. There Ho is trivalent, with its 4f electrons held in the core, so their levels are left out of the gap.", "check_against_measurements": "This method missed its check: for six elements, differences between mean shifts were 0.32 V off, where 0.25 was allowed and predicting no change gives 0.44. That supports a large change's direction, and not its size. The other quantities are unchecked. No measured shift was compared for Ho. No measured shift was compared for Lu.", "limits": "There is no silicon channel, gate metal or fixed charge, and the layer was put at the interface by hand. The potentials have no explicit long-range electrostatics. PET-MAD's energies favour large dipoles more than r²SCAN's do, so it probably exaggerates differences between layers. The slab's free faces can set its gap. The melt's height is fixed by an assumed volume for each oxide, which the added thickness mostly repeats.", "note": "This is one small glass. Its step scatters from glass to glass by 0.6 to 1.2 V, depending on the layer, so only the mean of many is a prediction. A state's shares are as our DFT code divides it among the atoms, and another division would give other shares.", "caution": "Some of these results are doubtful; see the notes after them.", "zero_of_the_shifts": "The blank only adds HfO₂ to HfO₂, which should shift nothing, yet its vacuum step lies 0.26 ± 0.05 V from that of the stack with no layer, for an unknown cause. So the zero of these shifts is unsure by about that much, and those from the blank were mostly more negative than the measured ones. This layer's mean shift is negative from the blank and positive from the stack with no layer, so the calculation doesn't show which way it moves a threshold.", "threshold_shift_of_all_cells_V": {"mean": -0.219, "standard_error": 0.072, "cells": 128, "mean_from_the_stack_with_no_layer": 0.046}, "r2SCAN": {"vacuum_step_hafnia_less_silica_eV": -2.403, "slab_gap_eV": 3.692, "highest_filled_state_shares": {"O": 0.93, "Si": 0.04, "Hf": 0.0, "Lu": 0.03, "Ho": 0.0}, "lowest_empty_state_shares": {"O": 0.41, "Si": 0.0, "Hf": 0.59, "Lu": 0.0, "Ho": 0.0}, "threshold_shift_V": 0.777, "largest_force_left_eV_per_angstrom": 0.111, "dopants": {"Ho": {"effective_coordination_number": 5.73, "oxygen_bond_angstrom": 2.243, "share_of_its_oxygens_on_Si": 0.25, "share_of_its_oxygens_on_Hf": 0.8}, "Lu": {"effective_coordination_number": 5.16, "oxygen_bond_angstrom": 2.207, "share_of_its_oxygens_on_Si": 0.62, "share_of_its_oxygens_on_Hf": 0.52}}, "Si_O_Si_bridges": 39, "oxygens_on_one_Si": 18, "O_O_bonds": 0}, "structure_from_the_learned_potentials": {"cell_angstrom": [10.5, 10.5, 29.0], "elements": "O Si O O O O O O O O O O O Si Si Si O O Si Si O O O O Si Si O Si Si O Si O Si O O O O Si O Si Si O O O Si O O O O O Si O O O O O O O Si O Si O Si O O Si Si Si Si O O O O Hf O O O Hf O O O Hf O O Hf O O Hf Hf O O Hf O O O O Hf O O O O Hf Hf O Hf O Hf Hf O Hf O O O Hf O O Hf O O Hf O O O Hf Hf O Hf O O O O Hf Hf O O Hf O O O O O Hf O O Lu O Lu Ho O O O O O O Ho O Lu Lu Ho Ho O O O O", "tags": "10011000111011110011001000001110011011000111110101101001111000011100110012112122211122112221111112212122222121121222112122112111221221122111222111111111111111111111", "positions_angstrom": [[5.258, 9.463, 10.615], [8.002, 7.991, 5.977], [7.133, 3.147, 7.348], [7.864, 6.641, 9.42], [1.467, 6.907, 14.626], [8.863, 3.274, 5.44], [6.727, 7.056, 5.59], [1.797, 2.548, 8.427], [5.596, 8.645, 13.19], [3.084, 2.47, 11.006], [3.248, 7.852, 9.831], [3.029, 1.208, 6.513], [6.878, 0.245, 12.348], [8.033, 1.318, 12.724], [0.182, 2.095, 11.832], [6.314, 4.926, 15.344], [7.755, 9.486, 5.315], [6.931, 1.698, 5.091], [3.662, 3.876, 11.658], [5.323, 10.255, 16.305], [6.109, 5.636, 7.723], [7.339, 0.576, 7.451], [0.167, 2.79, 10.39], [2.779, 5.827, 8.329], [5.842, 5.8, 6.136], [6.678, 1.872, 8.218], [9.803, 2.257, 7.896], [6.895, 0.259, 5.893], [3.944, 9.315, 9.643], [3.323, 3.934, 13.206], [0.825, 8.362, 14.814], [10.271, 7.116, 8.108], [10.006, 3.238, 6.577], [1.403, 0.931, 12.099], [5.251, 3.594, 11.419], [5.298, 10.439, 5.895], [7.152, 4.409, 9.965], [6.695, 3.176, 10.87], [10.113, 4.796, 7.023], [2.876, 5.554, 6.729], [8.895, 7.682, 8.766], [6.866, 1.929, 9.814], [7.605, 2.772, 12.143], [9.083, 2.067, 18.239], [5.493, 9.905, 12.186], [9.421, 0.937, 11.837], [8.03, 8.326, 7.562], [3.101, 5.175, 10.83], [1.516, 6.285, 6.144], [5.09, 6.056, 15.42], [2.951, 0.956, 11.501], [4.183, 9.732, 8.06], [8.572, 1.302, 14.232], [0.881, 2.665, 5.928], [4.234, 6.1, 6.005], [9.32, 8.583, 10.012], [6.648, 10.276, 15.43], [4.19, 0.475, 12.498], [3.578, 6.245, 9.699], [3.01, 3.944, 6.535], [10.464, 6.344, 6.684], [6.355, 4.455, 5.321], [4.367, 0.51, 7.098], [0.06, 3.139, 12.978], [0.386, 0.386, 9.452], [6.582, 5.732, 9.252], [2.219, 2.569, 6.847], [7.271, 3.165, 5.735], [0.414, 1.914, 9.032], [5.196, 6.243, 9.904], [9.401, 7.14, 5.678], [5.075, 1.674, 8.001], [7.288, 10.123, 19.946], [9.102, 10.142, 23.481], [3.887, 10.058, 19.85], [7.693, 8.04, 16.149], [5.601, 8.678, 22.088], [9.101, 5.898, 19.839], [2.102, 0.901, 21.901], [2.102, 3.427, 22.089], [7.352, 0.936, 23.857], [0.298, 8.54, 18.383], [0.096, 4.621, 16.003], [7.207, 4.781, 19.772], [7.351, 7.56, 22.377], [3.85, 6.186, 23.849], [5.611, 7.176, 18.269], [3.69, 3.207, 18.296], [2.102, 10.144, 23.482], [3.853, 8.994, 23.909], [9.1, 0.896, 21.898], [5.598, 0.805, 19.746], [7.37, 2.107, 20.206], [0.404, 7.279, 20.146], [9.21, 4.556, 18.264], [5.999, 3.537, 14.669], [7.462, 3.328, 18.434], [3.852, 0.936, 23.852], [2.102, 8.677, 22.09], [9.157, 9.798, 18.077], [5.602, 6.153, 21.896], [2.088, 5.912, 19.741], [3.852, 2.311, 22.382], [9.102, 3.422, 22.093], [5.602, 4.895, 23.478], [7.349, 3.746, 23.908], [3.85, 7.562, 22.379], [0.3, 3.324, 18.677], [7.351, 8.994, 23.904], [1.945, 0.54, 16.198], [5.642, 10.147, 17.93], [0.353, 3.743, 23.908], [7.411, 7.249, 20.281], [5.603, 10.145, 23.481], [9.103, 8.673, 22.09], [0.349, 6.184, 23.858], [9.071, 0.612, 19.73], [3.761, 7.216, 20.237], [9.105, 6.146, 21.897], [2.121, 0.57, 19.777], [2.096, 6.15, 21.899], [3.852, 3.745, 23.907], [1.961, 2.198, 15.121], [6.086, 7.756, 14.947], [0.351, 7.556, 22.383], [1.982, 9.498, 14.995], [5.593, 6.047, 19.848], [0.36, 2.025, 20.221], [0.352, 8.993, 23.909], [7.351, 6.187, 23.849], [7.43, 5.959, 14.669], [2.101, 4.894, 23.481], [7.35, 2.309, 22.383], [0.355, 9.986, 19.932], [4.042, 4.778, 19.503], [0.352, 2.308, 22.382], [5.602, 3.428, 22.087], [10.168, 8.974, 13.816], [3.777, 2.057, 20.18], [9.176, 7.122, 18.252], [5.604, 0.902, 21.9], [9.102, 4.893, 23.481], [0.35, 0.934, 23.853], [7.089, 4.631, 16.806], [8.939, 6.066, 16.33], [5.617, 2.385, 18.284], [8.903, 9.93, 15.511], [3.828, 8.46, 18.294], [4.15, 0.849, 16.055], [0.358, 4.732, 20.143], [1.981, 9.782, 17.976], [3.746, 3.868, 16.434], [2.026, 1.892, 18.138], [10.481, 0.767, 16.127], [10.312, 2.67, 14.988], [2.858, 10.327, 10.337], [4.098, 2.686, 14.705], [0.043, 9.7, 11.098], [7.352, 8.533, 18.406], [2.153, 5.466, 16.047], [4.682, 8.733, 16.1], [2.017, 7.057, 18.023], [1.93, 4.462, 18.213], [10.477, 8.251, 16.274]]}, "structure_after_r2SCAN": {"cell_angstrom": [10.5, 10.5, 29.0], "elements": "O Si O O O O O O O O O O O Si Si Si O O Si Si O O O O Si Si O Si Si O Si O Si O O O O Si O Si Si O O O Si O O O O O Si O O O O O O O Si O Si O Si O O Si Si Si Si O O O O Hf O O O Hf O O O Hf O O Hf O O Hf Hf O O Hf O O O O Hf O O O O Hf Hf O Hf O Hf Hf O Hf O O O Hf O O Hf O O Hf O O O Hf Hf O Hf O O O O Hf Hf O O Hf O O O O O Hf O O Lu O Lu Ho O O O O O O Ho O Lu Lu Ho Ho O O O O", "tags": "10011000111011110011001000001110011011000111110101101001111000011100110012112122211122112221111112212122222121121222112122112111221221122111222111111111111111111111", "positions_angstrom": [[5.186, 9.584, 10.603], [8.002, 7.991, 5.977], [7.133, 3.147, 7.348], [7.844, 6.689, 9.453], [1.191, 7.25, 14.632], [8.863, 3.274, 5.44], [6.727, 7.056, 5.59], [1.797, 2.548, 8.427], [5.381, 8.888, 13.191], [2.972, 2.556, 10.827], [3.19, 7.924, 9.823], [3.029, 1.208, 6.513], [6.771, 0.394, 12.331], [7.899, 1.504, 12.671], [0.086, 2.238, 11.81], [5.918, 5.207, 15.308], [7.755, 9.486, 5.315], [6.931, 1.698, 5.091], [3.532, 3.935, 11.525], [4.967, 10.619, 16.288], [6.109, 5.636, 7.723], [7.339, 0.576, 7.451], [0.13, 2.917, 10.364], [2.779, 5.827, 8.329], [5.842, 5.8, 6.136], [6.678, 1.872, 8.218], [9.803, 2.257, 7.896], [6.895, 0.259, 5.893], [3.875, 9.386, 9.636], [3.098, 3.953, 13.044], [0.504, 8.69, 14.78], [10.271, 7.116, 8.108], [10.006, 3.238, 6.577], [1.319, 1.097, 12.105], [5.12, 3.666, 11.314], [5.298, 10.439, 5.895], [7.084, 4.466, 9.924], [6.577, 3.259, 10.81], [10.113, 4.796, 7.023], [2.876, 5.554, 6.729], [8.895, 7.682, 8.766], [6.829, 1.97, 9.821], [7.45, 2.951, 12.13], [8.635, 2.461, 18.18], [5.359, 10.111, 12.142], [9.291, 1.121, 11.823], [8.03, 8.326, 7.562], [3.026, 5.301, 10.807], [1.516, 6.285, 6.144], [4.674, 6.311, 15.321], [2.83, 1.082, 11.418], [4.183, 9.732, 8.06], [8.359, 1.553, 14.197], [0.881, 2.665, 5.928], [4.234, 6.1, 6.005], [9.319, 8.617, 9.993], [6.363, 10.833, 15.576], [4.076, 0.662, 12.429], [3.544, 6.333, 9.675], [3.01, 3.944, 6.535], [10.464, 6.344, 6.684], [6.355, 4.455, 5.321], [4.367, 0.51, 7.098], [-0.116, 3.297, 12.939], [0.321, 0.477, 9.57], [6.546, 5.809, 9.245], [2.219, 2.569, 6.847], [7.271, 3.165, 5.735], [0.398, 1.972, 9.052], [5.161, 6.348, 9.878], [9.401, 7.14, 5.678], [5.075, 1.674, 8.001], [6.861, 10.512, 19.866], [8.652, 10.545, 23.414], [3.437, 10.448, 19.807], [7.293, 8.38, 16.081], [5.152, 9.082, 22.021], [8.638, 6.295, 19.777], [1.652, 1.305, 21.834], [1.653, 3.83, 22.023], [6.903, 1.339, 23.79], [-0.134, 8.926, 18.324], [-0.289, 4.947, 16.027], [6.75, 5.177, 19.716], [6.901, 7.963, 22.311], [3.401, 6.59, 23.782], [5.176, 7.556, 18.186], [3.259, 3.593, 18.277], [1.653, 10.547, 23.416], [3.404, 9.397, 23.842], [8.65, 1.299, 21.831], [5.153, 1.175, 19.693], [6.932, 2.498, 20.158], [-0.026, 7.691, 20.081], [8.748, 4.953, 18.213], [5.661, 3.8, 14.66], [7.009, 3.698, 18.395], [3.403, 1.339, 23.786], [1.653, 9.08, 22.024], [8.723, 10.176, 17.988], [5.153, 6.556, 21.829], [1.654, 6.316, 19.686], [3.402, 2.714, 22.315], [8.652, 3.825, 22.026], [5.152, 5.299, 23.411], [6.899, 4.149, 23.841], [3.401, 7.966, 22.313], [-0.148, 3.736, 18.6], [6.901, 9.397, 23.838], [1.551, 0.91, 16.198], [5.17, 10.47, 17.932], [-0.096, 4.146, 23.841], [6.961, 7.665, 20.205], [5.153, 10.548, 23.414], [8.654, 9.076, 22.023], [-0.1, 6.587, 23.791], [8.632, 1.005, 19.655], [3.322, 7.637, 20.164], [8.656, 6.549, 21.83], [1.673, 0.963, 19.725], [1.647, 6.554, 21.832], [3.403, 4.149, 23.84], [1.584, 2.594, 15.165], [5.697, 7.985, 14.917], [-0.098, 7.96, 22.316], [1.628, 9.846, 15.025], [5.152, 6.453, 19.782], [-0.086, 2.434, 20.152], [-0.097, 9.396, 23.842], [6.902, 6.59, 23.782], [7.058, 6.226, 14.656], [1.652, 5.298, 23.414], [6.901, 2.712, 22.316], [-0.102, 10.384, 19.871], [3.609, 5.182, 19.467], [-0.097, 2.711, 22.315], [5.152, 3.831, 22.02], [9.91, 9.261, 13.703], [3.328, 2.451, 20.137], [8.73, 7.52, 18.198], [5.155, 1.305, 21.834], [8.652, 5.297, 23.414], [-0.1, 1.337, 23.786], [6.638, 4.986, 16.797], [8.532, 6.397, 16.3], [5.173, 2.744, 18.25], [8.538, 10.284, 15.521], [3.407, 8.864, 18.234], [3.747, 1.166, 16.052], [-0.098, 5.144, 20.07], [1.555, 10.155, 17.959], [3.354, 4.25, 16.425], [1.606, 2.276, 18.094], [10.105, 1.14, 16.131], [9.98, 3.011, 14.936], [2.786, 10.408, 10.304], [3.739, 2.98, 14.727], [-0.143, 9.786, 11.21], [6.914, 8.921, 18.322], [1.743, 5.809, 16.084], [4.373, 9.095, 16.026], [1.608, 7.432, 17.955], [1.511, 4.843, 18.198], [10.083, 8.586, 16.205]]}, "notes_on_the_results": {"known_limit": "Where our DFT code holds a lanthanide's 4f shell in the core, it uses pslibrary's PAW files with an added f projector. That projector was set by agreement with VASP, so a repeat in VASP isn't wholly independent. "}, "run_times": ["melt and quench of 2 cells with the learned potential PET-MAD, 64 runs (164 atoms): 3,390 to 8,119 s each on 4 vCPUs (AMD EPYC).", "r²SCAN relaxation in our DFT code, 128 runs (164 atoms): 139 to 1,400 s each on 16 vCPUs (AMD EPYC, Intel Xeon).", "HSE06 single point in our DFT code, 4 runs (164 atoms): 642 to 1,086 s each on 16 vCPUs (AMD EPYC, Intel Xeon)."]}